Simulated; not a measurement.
{"formula": "La3GaI3", "space_group": "I4_132", "property": "band gap", "method": {"name": "HSE06, without phonons or spin–orbit coupling, but for the values that name the coupling", "program": "dft", "known_error": "In our tests HSE06 closed several narrow gaps, of up to 0.3 eV, and an optical one of 0.75 eV. A zero can also be false where the real crystal has a lower symmetry."}, "notes": ["The calculation keeps the crystal's symmetry, so it could miss a gap that needs orbitals or charges to order, or atoms to pair."], "values": {"band_gap_eV": 0.0, "band_gap_with_spin_orbit_eV": 0.0}, "structure": {"cell": {"a": 12.711}, "sites": [["La", "24h", 0.125, 0.3875, 0.8625], ["Ga", "8b", 0.875, 0.875, 0.875], ["I", "24g", 0.125, 0.1152, 0.3652]], "relaxed_in": "r²SCAN+rVV10", "starting_structure": "a measured one from the Crystallography Open Database"}, "ground_state": {"method": "r²SCAN+rVV10", "program": "dft", "energy_above_hull_meV_per_atom": 0, "band_gap_eV": 0.0, "band_gap_with_spin_orbit_eV": 0.0, "magnetic_order": "none"}, "notes_on_the_results": {"notes": ["When HSE06 is made self-consistent with spin–orbit coupling, there is still no gap."]}, "run_times": {"this_property": ["HSE06 single point with band energies, 2 runs (28 atoms): 2.7 min (2×2×2 k-mesh, bands at 4 k-points) and 2.8 min (3×3×3 k-mesh, bands at 3 k-points) on 32 vCPUs (Intel Xeon).", "r²SCAN+SOC single point with band energies (28 atoms, 3×3×3 k-mesh, with a search for the band edges over many further k-points): 2.1 min on 16 vCPUs (Intel Xeon).", "HSE06+SOC single point with band energies (28 atoms, 3×3×3 k-mesh, bands at 3 k-points): 97 min on 8 vCPUs (Intel Xeon).", "r²SCAN single point (28 atoms, 2×2×2 k-mesh): 18 s on 4 vCPUs (Intel Xeon).", "r²SCAN single point (28 atoms, 5×5×5 k-mesh): 16 s on 16 vCPUs (AMD EPYC).", "r²SCAN single point with band energies (28 atoms, 4×4×4 k-mesh, bands at 19 k-points): 27 s on 16 vCPUs (AMD EPYC).", "Together these used 17 vCPU-hours."]}}